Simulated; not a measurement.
{"formula": "ThNi2Zn", "space_group": "R-3m", "property": "optical response and colour of a metal", "method": {"name": "r²SCAN", "program": "dft", "known_error": "In our tests on 21 metals, its reflectance near 633 nm missed the measured one by 4 percentage points in the median, but by 19 to 28 in copper, TiN and AuAl₂, and in an earlier test by 38 in VN."}, "notes": ["The spectrum is that of independent particles, without local fields or spin–orbit coupling. The free electrons' damping isn't calculated, but taken as 0.1 eV. The transitions between bands are smeared by 0.1 eV, and their lifetimes, which would smooth peaks and dips, are left out.", "A reflectance is a flat surface's at normal incidence, and the colour is that of its mirror reflection in daylight. They and ε are means over polarisations. The film is free-standing and has that mean ε, and the sunlight is AM1.5G. The sphere is far smaller than the wavelength, and a value for a range is a mean over photon energy.", "The lowest plasmon is taken as the first energy at which ε₁ rises through zero with an ε₂ under 2, or under 5 if that zero is sharp. The strongest peak of energy loss can lie far higher. Over 8 eV ε₁ often grazes zero, so the plasmon can be many eV wide, and another zero could have counted. Its energy hasn't been tested against measurement."], "structure": {"cell": {"a": 4.173, "c": 13.569}, "sites": [["Th", "3a", 0, 0, 0], ["Ni", "6c", 0, 0, 0.2055], ["Zn", "3b", 0, 0, 0.5]], "relaxed_in": "r²SCAN", "starting_structure": "a calculated one from the Open Quantum Materials Database"}, "values": {"unscreened_plasma_energy_of_free_electrons_eV": 4.69, "least_unscreened_plasma_energy_over_polarisations_eV": 3.81, "polarisation_of_plasmon_and_onset": "across c", "lowest_plasmon_eV": 14.07, "interband_onset_eV": null, "reflectance_percent": {"450 nm": 54, "550 nm": 61, "633 nm": 60, "650 nm": 60}, "permittivity_at_633_nm": {"ε1": -4.1, "ε2": 24}, "interband_ε2": {"0.5 eV": 71, "0.75 eV": 40, "1 eV": 36, "1.25 eV": 29, "1.5 eV": 28, "2 eV": 24, "3 eV": 11, "5 eV": 8.1}, "plasmonic_quality_−ε1/ε2_at_633_nm": 0.17, "colour_CIELAB": {"L*": 82, "a*": -2, "b*": 6, "C*": 6}, "sunlight_absorbed_by_an_opaque_piece_percent": 37, "daylight_through_a_10_nm_film_percent": 22, "width_of_hyperbolic_range_eV": 0.0, "absorption_of_a_small_sphere_in_water_um2_per_um3": {"400 to 700 nm": 17, "700 to 1350 nm": 4.6}, "mean_interband_ε2_from_800_to_2500_nm": 38}, "ground_state": {"method": "r²SCAN", "program": "dft", "energy_above_hull_meV_per_atom": 0, "magnetic_order": "none"}, "notes_on_the_results": {"notes": ["The free electrons' plasma energy is 4.69 eV (5.1 across c and 3.8 along c). The plasmon is given for light polarised across c, where the crystal conducts best. With the transitions between bands, the lowest plasmon lies at 14.07 eV, where that polarisation's ε₁ rises through zero and ε₂, with the free electrons' part, is 0.75.", "For light polarised across c, the ε₂ of the transitions between bands is already over 1 at 0.3 eV, the lowest energy that is looked at, so no onset is given. A clear window, in which it stays under 1 just above the plasmon, is looked for only where the plasmon lies under 5 eV.", "The absorption of a small sphere of it in water has no strong, clear peak between 0.5 and 5 eV, but rises to 68 μm² per μm³ by 5 eV. The sphere's plasmon needs ε₁ near −3.5 and a small ε₂.", "From 0.75 eV to 1.42 eV, ε₁ is negative for one polarisation and positive for another, and that is the widest of several such stretches. But to count as hyperbolic it has to be larger in size than ε₂ in both, and no such range is 0.05 eV wide. Within that stretch it comes nearest at 0.92 eV, where ε is −29 + 43i across c and 13 + 35i along c."]}, "run_times": {"this_property": ["r²SCAN single point with independent-particle optics (4 atoms, 1,024 k-points, 74 bands, k·p interpolation between the k-points): 82 s on 4 vCPUs (Intel Xeon)."]}}